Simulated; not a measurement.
{"formula": "LaMgIn4O8", "space_group": "R3m", "property": "relaxed structure and formation energy", "method": {"name": "r²SCAN", "program": "dft", "known_error": "On oxides and halides in our tests, it missed measured formation enthalpies by 0.07 eV per atom and volumes by 1% on average. Its competing phases and elements may have used any of our builds. Put on one zero, their energies agreed within 0.13 meV per atom in nine of ten, but about one magnetic run in fifty ended in another state."}, "notes": ["A learned potential took the relaxation's first steps, and DFT finished it. No distortion of lower symmetry was looked for, except any that an order of spins or orbitals brings, so the crystal may be unstable against one.", "The hull is built from a list of measured and predicted phases of these elements, in the same method. Most of those were relaxed by a learned potential and then loosely by DFT, which in a few left the potential's cell as it was.", "The states at the Fermi level are averaged over about 0.1 eV.", "A label such as In1 counts that element's sites, in the structure's order.", "Our list of phases has no other structure of this formula, so none was compared."], "values": {"formation_energy_eV_per_atom": -2.198, "energy_above_hull_meV_per_atom": 108, "cohesive_energy_eV_per_atom": 4.91, "band_gap_eV": 0.0, "states_at_fermi_level_per_eV_per_atom": 0.11, "unenhanced_sommerfeld_coefficient_mJ_per_K2_per_mol_of_atoms": 0.26, "density_g_per_cm3": 6.27, "volume_Å3_per_atom": 14.19, "magnetic_order": "none", "dimensions_of_bonding": 3, "is_polar": true, "nearest_neighbours_Å": {"Mg–O": 2.12, "In–O": 2.17, "La–O": 2.27}, "neighbours": {"La": "4 O (3 at 2.27 and 1 at 2.28 Å) [LaO₄ tetrahedron]", "Mg": "6 O (3 at 2.12 and 3 at 2.22 Å) [MgO₆ octahedron, angles 83 to 96°]", "In1": "4 O (1 at 2.17 and 3 at 2.19 Å) [InO₄ tetrahedron]", "In2": "6 O (3 at 2.19, 2 at 2.21 and 1 at 2.23 Å) [InO₆ octahedron, angles 80 to 97°]", "O1": "3 In at 2.19 Å and 1 La at 2.28 Å", "O2": "4 In (1 at 2.17 and 3 at 2.23 Å)", "O3": "3 In (1 at 2.19 and 2 at 2.21 Å) and 1 Mg at 2.22 Å", "O4": "1 Mg at 2.12 Å, 2 In at 2.19 Å and 1 La at 2.27 Å"}, "shortest_distances_of_other_pairs_Å": {"Mg–In": 3.24, "In–In": 3.29, "La–In": 3.81, "La–Mg": 3.87}, "lowest_mixture_of_other_formulas": [{"formula": "In2O3", "space_group": "Ia-3", "share_of_atoms": 0.357, "formation_energy_eV_per_atom": -1.851, "structure_is_from": "the Materials Project"}, {"formula": "LaInO3", "space_group": "Pnma", "share_of_atoms": 0.357, "formation_energy_eV_per_atom": -2.798, "structure_is_from": "the Materials Project"}, {"formula": "InO", "space_group": "I4/mmm", "share_of_atoms": 0.143, "formation_energy_eV_per_atom": -1.547, "structure_is_from": "Alexandria"}, {"formula": "MgO", "space_group": "Fm-3m", "share_of_atoms": 0.143, "formation_energy_eV_per_atom": -2.973, "structure_is_from": "the Materials Project"}], "energy_above_that_mixture_meV_per_atom": 108}, "structure": {"cell": {"a": 6.588, "c": 15.862}, "sites": [["La", "3a", 0, 0, 0], ["Mg", "3a", 0, 0, 0.3776], ["In", "3a", 0, 0, 0.757], ["In", "9b", 0.1671, 0.8329, 0.2123], ["O", "3a", 0, 0, 0.1439], ["O", "3a", 0, 0, 0.6199], ["O", "9b", 0.1506, 0.8494, 0.4658], ["O", "9b", 0.1905, 0.8095, 0.9585]], "relaxed_in": "r²SCAN", "before_relaxation": {"source": "a calculated one from the Alexandria database", "space_group": "R3m", "cell": {"a": 6.661, "c": 16.054}, "sites": [["La", "3a", 0, 0, 0], ["Mg", "3a", 0, 0, 0.3775], ["In", "3a", 0, 0, 0.7571], ["In", "9b", 0.1671, 0.8329, 0.2123], ["O", "3a", 0, 0, 0.1429], ["O", "3a", 0, 0, 0.62], ["O", "9b", 0.1503, 0.8497, 0.4654], ["O", "9b", 0.1893, 0.8107, 0.9589]]}}, "notes_on_the_results": {"notes": ["Through its 4 O, La shares corners with 3 Mg and 9 In. Through its 6 O, Mg shares edges with 6 In, and corners with 3 La and 3 In. Through its 4 O, In1 shares corners with 3 Mg and 9 In (In–O–In 120 to 122°). Through its 6 O, In2 shares edges with 2 Mg and 4 In, and corners with 3 La and 3 In (In–O–In 120 to 122°).", "The formation energy is relative to double hcp La, hcp Mg, tetragonal In and O₂ molecules.", "No lower state came from starting with parallel spins.", "Its Fermi level lies about 2.1 eV above a gap of about 1.4 eV, with 1 electron between them for every 14 atoms, and about 0.6 eV below a gap of about 0.4 eV, with 1 hole between them for every 14 atoms."]}, "run_times": {"relaxation_and_ground_state": ["The learned potential PET-MAD, first guess at the structure, which DFT may not use (14 atoms): 10 s on 4 vCPUs (Intel Xeon).", "r²SCAN single point, 5 runs (14 atoms): from 9 s (98 k-points, light settings) to 30 s (8×8×8 k-mesh) on 4 vCPUs (AMD EPYC), summing to 84 s.", "r²SCAN relaxation (14 atoms, 6×6×6 k-mesh, 5 steps): 9 s on 16 vCPUs (AMD EPYC).", "r²SCAN single point with band energies (14 atoms, 6×6×6 k-mesh, bands at 116 k-points): 13 s on 16 vCPUs (AMD EPYC).", "Together these used 12 vCPU-minutes."]}}